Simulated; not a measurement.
{"formula": "AgInS2", "space_group": "R-3m", "property": "point defect", "of": {"defect": "Mg on In's site"}, "method": {"name": "HSE06 supercell at one k-point, with the atoms held where r²SCAN left them after a search in PBEsol, and corrected for its size", "program": "VASP 6.6.1, with our DFT code for the band gap and the permittivities, our DFT code for the step to the valence-band top, and pydefect 0.10.1 for the correction", "known_error": "Only two deep acceptors' levels were checked, which were 0.06 and 0.13 eV deeper than measured. Any check of this hybrid's levels against measurement, here or in the notes, used r²SCAN's step from the supercell's highest filled level to the valence-band top. None was repeated with the hybrid's own step, which is used here. That step is calculated in our DFT code, and is taken to be the same in VASP."}, "notes": ["Only the nearest neighbours are listed, so longer bonds may be left out.", "The remaining notes are on the crystal's structure and ground state.", "The measured crystal that matches it was made under high pressure, and may be only metastable at normal pressure.", "A real form can lie above another if it is made at high pressure or temperature. DFT can also misrank two forms, as r²SCAN puts rutile above anatase, and hcp Co above bcc.", "r²SCAN puts Cu's and Ag's filled d levels too high, so such a compound's gap is typically 0.6 to 1.1 eV too narrow, and can close."], "caution": "Some of these results are doubtful; see the notes after them.", "values": {"host_band_gap_eV": 0.91, "stable_charges": [0, -1], "further_charges_may_be_stable": true, "transition_levels": [{"charges": "0/-1", "above_valence_band_eV": null, "below_conduction_band_eV": null}]}, "structure": {"cell": {"a": 3.787, "c": 19.266}, "sites": [["Ag", "3a", 0, 0, 0], ["In", "3b", 0, 0, 0.5], ["S", "6c", 0, 0, 0.2442]], "relaxed_in": "r²SCAN", "starting_structure": "a calculated one from the Materials Project"}, "ground_state": {"method": "r²SCAN", "program": "our DFT code", "energy_above_hull_meV_per_atom": 44, "magnetic_order": "none"}, "notes_on_the_results": {"notes": ["Charges from +1 to −1 were calculated, in a supercell of 48 atoms whose images lie 10.2 Å apart. There, at one mean-value k-point, away from Γ, VASP relaxed seven defect structures with PBEsol, and then, with r²SCAN, the best at each charge that the defect held. A relaxation stops, often at its first step in the second functional, once it is predicted to gain under 4 meV more in the first or 8 meV in the second, and that gain is counted. One that runs out of steps may have up to 50 meV left. The size correction (after Kumagai and Oba) uses a static permittivity of 17 to 28 by axis. Across a direct gap of only 0.43 eV that permittivity may be too large, and so the correction too small.", "VASP then ran HSE06 on three of the defect's structures and on the perfect cell, with the atoms held. Those are the states that were stable in r²SCAN or might become so, and the hybrid hasn't tested any other charge. The valence-band top is the perfect cell's highest level, moved by HSE06's own step from its k-point to the true top, and the gap of 0.9 eV is HSE06's by our DFT code. The step from the perfect cell's highest filled level to the valence-band top is 0.19 eV, by two HSE06 runs in our DFT code on r²SCAN's structures: the perfect supercell at its one k-point, and the crystal's own cell on a k-mesh. Having only one k-point shifts that level, usually downwards through the exact exchange, and counting the step from it cancels that error.", "As the Fermi level rises through the gap, the defect's charge goes from 0 to −1. (0/−1) isn't settled: at a charge of 0, not every starting structure settled in the search for a distortion that traps its hole. It isn't known whether the defect can turn positive.", "Counting from the valence-band top, the study from r²SCAN's energies, in the same gap, has (0/−1) not settled.", "At a charge of −1, it has 6 S at 2.64 Å, where In had 6 S at 2.65 Å.", "In HSE06 some of the charge is in a band at a charge of 0, so that state is left out.", "These further numbers aren't settled. A state at a charge of 0 isn't counted, since some of the charge is in a band. If it is counted, then by HSE06's own states, at +1, 0 and −1, (0/−1) lies 0.00 eV inside the valence band. The energy of so spread a hole depends on the cell. At its one k-point, the perfect crystal's highest filled level lies 0.19 eV below the valence-band top, and the hole gains up to 0.14 eV by exchange with itself.", "The remaining notes are on the crystal's structure and ground state.", "The crystal lies 44 meV per atom above another structure of this formula, a measured one (COD 1509402) in space group I-42d."]}, "run_times": {"this_property": ["Our DFT code, r²SCAN single point (4 atoms, 108 k-points): 2 s on 4 vCPUs (AMD EPYC).", "Our DFT code, HSE06 single point with band energies (4 atoms, 196 k-points, bands at 2 k-points): 20 s on 16 vCPUs (AMD EPYC).", "Our DFT code, HSE06 single point (4 atoms, 196 k-points): 10 s on 16 vCPUs (AMD EPYC).", "Our DFT code, r²SCAN single point with band energies (4 atoms, 256 k-points, bands at 4 k-points): 3 s on 4 vCPUs (AMD EPYC).", "Our DFT code, r²SCAN DFPT Γ-point phonons, permittivity and Born charges with their ground state (4 atoms, 500 k-points, 2,916-point k-mesh for the density and further k-points of its own for the field's response): 32 s on 16 vCPUs (AMD EPYC).", "pydefect, finite-size charge corrections, 8 runs: 2 to 3 s each on 4 vCPUs, summing to 20 s.", "Our DFT code, HSE06 single point of the perfect supercell for the step to the valence-band top (48 atoms, 1 k-point): 27 s on 16 vCPUs (Intel Xeon).", "Our DFT code, HSE06 single point with band edges for the step to the valence-band top (4 atoms, 256 k-points): 14 s on 16 vCPUs (Intel Xeon).", "Its runs, timed or not, include those on the perfect crystal, and the semilocal search for the defect's structures."]}}